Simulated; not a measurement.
{"material": "C2/m Al₂O₃(100) on Pm-3m NiAl(110)", "what": "A dielectric film's permittivity, and the inverse capacitance of its ideal interface, calculated in r²SCAN+rVV10", "check_against_measurements": "The interface capacitance from this method failed its check against measurements, so it is only an ideal, abrupt interface's and shouldn't be taken for a real device's. On six measured capacitors it did worse than guessing, being about 60 m²/F too low for two of amorphous Al₂O₃, for which sapphire stood in, and from 7 too low to 9 too high for the others. The permittivities were far better than guessing, but also missed the bars that were set beforehand: the static one through a few crystals with soft modes, and the electronic one narrowly.", "cell": {"method": "Both lattices are from r²SCAN+rVV10 in VASP, and the electrode is strained to fit the film. This is the pair's smallest fit, whose faces needn't be those that would grow. The learned potential PET-MAD, with D3's dispersion, relaxed 32 placings and chose the endings and how the two lie. r²SCAN+rVV10 in our DFT code then relaxed the stack to 0.01 eV/Å, within any symmetry that it nearly had, and with the electrode's last 3 Å held where that potential left it. The DFT runs have no spin. It wasn't searched for unstable modes, and nothing tests whether the two would react.", "film": {"bulk_lattice_lengths_A": [11.754, 2.903, 5.61], "atoms": 120, "thickness_between_outer_atoms_A": 21.2, "plane_at_the_interface_before_relaxing": "3 Al and 6 O"}, "electrode": {"bulk_lattice_lengths_A": [2.857, 2.857, 2.857], "atoms": 40, "thickness_between_outer_atoms_A": 8.3, "plane_at_the_interface_before_relaxing": "4 Ni and 4 Al", "strain_in_the_plane": "+4.1% and +1.6%"}, "shortest_distance_across": "2.07 Å, from the electrode's Al to the film's O"}, "definitions": "The permittivity is along the film's normal. For a film of thickness t, 1/C per area is t/(ε ε₀) plus this one interface's inverse capacitance, and a capacitor's other interface adds its own. t counts from where the film would begin if all its atoms had the density of its middle, and each Å by which that plane is moved into the film adds 11.29/ε m²/F. A negative value only means that the film acts thinner than t. The added oxide thickness is the same quantity in Å of SiO₂. The electrode's imperfect screening is included. A small part of that, the Fermi level's rise within its bands, was worked out from its levels outside the program. Here t counts from 1.34 Å above the electrode's highest atom. Our DFT code's own output counts t from the input's dielectric_boundary, midway between the two sides, and lacks that small part, so it prints another value.", "with_relaxed_ions": {"method": "r²SCAN+rVV10, on 9×2 k-points with 0.15 eV of Gaussian smearing. A charged sheet over the film draws in 3×10¹² electrons per cm², and the values come from a straight line through the potential's change in the film. The ions relax in its field, at 0 K, with the film free along its normal and in shear but clamped in its plane. Constant forces cancel those that the first relaxation left.", "program": "Our DFT code (PAW, 500 eV)", "known_error": "The permittivity was a median of 4% from measurements at room temperature, on 39 crystals, but four of the five measured above 30 came out 18 to 110% too high. The inverse capacitance failed its check, and in trials on about 40 stacks a thicker film, a tighter relaxation or an electrode's finer k-mesh moved it by up to 0.8 m²/F, but for one that then fell into another structure.", "errors_from_the_lines_bend_and_any_leak_alone": {"permittivity": 0.02, "inverse_capacitance_m2_per_F": 0.04}, "static_permittivity": 8.12, "inverse_interface_capacitance_m2_per_F": -0.3, "added_oxide_thickness_A": -0.1}, "with_frozen_ions": {"method": "r²SCAN+rVV10, on 9×2 k-points with 0.15 eV of Gaussian smearing. A charged sheet over the film draws in 3×10¹² electrons per cm², and the values come from a straight line through the potential's change in the film. The ions are frozen.", "program": "Our DFT code (PAW, 500 eV)", "known_error": "The permittivity was 5% too high on average, against 36 measured crystals. This inverse capacitance wasn't compared with measurements. A k-mesh twice as fine moved it by up to 0.3 m²/F on ten electrodes. VASP repeated it within 0.5 on five of the six stacks that had a value in both codes.", "errors_from_the_lines_bend_and_any_leak_alone": {"permittivity": 0.02, "inverse_capacitance_m2_per_F": 0.2}, "electronic_permittivity": 3.02, "inverse_interface_capacitance_m2_per_F": 0.4, "added_oxide_thickness_A": 0.1}, "bulk_crystal": {"method": "The dielectric response of the film's bulk crystal in r²SCAN+rVV10, along the film's normal, at 0 K and in a fixed cell", "program": "our DFT code", "known_error": "Against measurements, the electronic value was 5% too high on average (41 crystals). The static one was a median of 5% off (43), but up to 60% too high where a mode is soft, and over three times too high in rutile.", "pressure_at_this_lattice_GPa": 0.7, "static_permittivity": 8.03, "electronic_permittivity": 3.01}, "structure": {"about": "As relaxed above. The first 120 atoms are the film's.", "cell_in_the_plane_A": [[2.903, 0.0], [0.0, 16.829]], "symbols": "O O Al Al O O Al Al O O O O Al Al O O Al Al O O O O Al Al O O Al Al O O O O Al Al O O Al Al O O O O Al Al O O Al Al O O O O Al Al O O Al Al O O O O Al Al O O Al Al O O O O Al Al O O Al Al O O O O Al Al O O Al Al O O O O Al Al O O Al Al O O O O Al Al O O Al Al O O O O Al Al O O Al Al O O Ni Al Ni Al Ni Al Ni Al Ni Al Ni Al Ni Al Ni Al Ni Al Ni Al Ni Al Ni Al Ni Al Ni Al Ni Al Ni Al Ni Al Ni Al Ni Al Ni Al", "positions_A": "1.45 0.47 37.54; 1.45 3.64 37.52; 0.00 4.86 37.29; 1.45 2.05 36.71; 0.00 2.03 35.70; 0.00 4.89 35.47; 1.45 4.85 34.50; 0.00 2.12 33.81; 1.45 3.29 33.73; 1.45 0.78 33.62; 0.00 1.95 31.86; 2.91 -0.57 31.74; 1.45 0.62 31.69; 0.00 3.48 30.92; 1.45 3.43 29.94; 1.45 0.73 29.83; 0.00 0.68 28.84; 1.45 3.56 28.07; 0.00 4.73 28.03; 2.91 2.20 27.90; 1.45 3.38 26.14; 1.45 0.86 26.01; 0.00 2.03 25.96; 1.45 4.91 25.20; 0.00 4.86 24.22; 0.00 2.15 24.09; 1.45 2.11 23.11; 0.00 -0.65 22.36; 1.45 0.55 22.29; 1.45 3.65 22.18; 0.00 4.84 20.42; 0.00 2.32 20.32; 1.45 3.49 20.24; 0.00 0.74 19.59; 1.45 0.69 18.64; 1.45 3.62 18.36; 0.00 3.55 17.36; 1.45 0.73 16.81; 0.00 1.94 16.66; 0.00 -0.48 16.61; 1.45 6.08 37.54; 1.45 9.25 37.52; 0.00 10.47 37.29; 1.45 7.66 36.71; 0.00 7.64 35.70; 0.00 10.49 35.47; 1.45 10.46 34.50; 0.00 7.73 33.81; 1.45 8.90 33.73; 1.45 6.39 33.62; 0.00 7.56 31.86; 2.91 5.04 31.74; 1.45 6.23 31.69; 0.00 9.09 30.93; 1.45 9.04 29.95; 1.45 6.34 29.83; 0.00 6.29 28.85; 1.45 9.17 28.08; 0.00 10.35 28.04; 2.91 7.81 27.91; 1.45 9.00 26.16; 1.45 6.46 26.02; 0.00 7.64 25.98; 1.45 10.52 25.21; 0.00 10.47 24.23; 0.00 7.77 24.12; 1.45 7.72 23.14; 0.00 4.99 22.36; 1.45 6.17 22.33; 1.45 9.24 22.20; 0.00 10.43 20.44; 0.00 7.88 20.31; 1.45 9.06 20.29; 0.00 6.35 19.46; 1.45 6.27 18.47; 1.45 9.18 18.46; 0.00 9.15 17.49; 1.45 6.43 16.60; 0.00 7.60 16.66; 0.00 5.07 16.34; 1.45 11.69 37.54; 1.45 14.86 37.52; 0.00 16.08 37.29; 1.45 13.27 36.71; 0.00 13.25 35.70; 0.00 16.11 35.47; 1.45 16.07 34.50; 0.00 13.34 33.81; 1.45 14.51 33.73; 1.45 12.00 33.62; 0.00 13.17 31.86; 2.91 10.65 31.74; 1.45 11.84 31.69; 0.00 14.70 30.93; 1.45 14.66 29.94; 1.45 11.95 29.83; 0.00 11.90 28.85; 1.45 14.78 28.08; 0.00 15.96 28.04; 2.91 13.43 27.91; 1.45 14.61 26.15; 1.45 12.07 26.02; 0.00 13.25 25.98; 1.45 16.13 25.20; 0.00 16.08 24.22; 0.00 13.38 24.12; 1.45 13.33 23.14; 0.00 10.61 22.37; 1.45 11.77 22.34; 1.45 14.84 22.20; 0.00 15.99 20.44; 0.00 13.48 20.31; 1.45 14.65 20.24; 0.00 11.95 19.47; 1.45 11.96 18.48; 1.45 14.71 18.35; 0.00 14.75 17.35; 1.45 11.85 16.61; 0.00 13.21 16.36; 0.00 10.68 16.62; 1.45 11.21 6.11; 0.00 9.11 6.00; 1.45 9.11 8.06; 0.00 11.21 8.01; 1.45 11.21 10.01; 0.00 9.11 10.00; 1.45 9.12 11.96; 0.00 11.24 12.00; 1.45 11.21 13.88; 0.00 9.12 13.95; 1.45 7.01 6.11; 0.00 4.90 6.00; 1.45 4.90 8.06; 0.00 7.01 8.01; 1.45 7.01 10.01; 0.00 4.91 10.06; 1.45 4.91 12.11; 0.00 7.00 12.00; 1.45 7.04 13.89; 0.00 4.95 14.27; 1.45 2.80 6.11; 0.00 0.70 6.00; 1.45 0.70 8.06; 0.00 2.80 8.01; 1.45 2.82 10.01; 0.00 0.70 9.98; 1.45 0.70 11.91; 0.00 2.82 12.00; 1.45 2.80 13.87; 0.00 0.70 13.90; 1.45 15.42 6.11; 0.00 13.32 6.00; 1.45 13.32 8.06; 0.00 15.42 8.01; 1.45 15.41 10.01; 0.00 13.32 10.06; 1.45 13.33 12.10; 0.00 15.42 11.99; 1.45 15.44 13.86; 0.00 13.30 14.26"}, "run_times": ["structure search with the learned potential PET-MAD and D3 (160 atoms): 396 s on 16 vCPUs (AMD EPYC).", "r²SCAN+rVV10 relaxation of the stack in our DFT code (160 atoms): 1,479 s on 16 vCPUs (AMD EPYC).", "r²SCAN+rVV10 gating of the stack with frozen ions in our DFT code (160 atoms): 686 s on 16 vCPUs (AMD EPYC).", "r²SCAN+rVV10 gating of the stack with relaxed ions in our DFT code (160 atoms): 2,139 s on 32 vCPUs (AMD EPYC).", "r²SCAN+rVV10 dielectric response of the bulk crystal in our DFT code (10 atoms): 61 s on 16 vCPUs (AMD EPYC)."]}